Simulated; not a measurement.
{"formula": "Cs3Rb2US6", "space_group": "C2/m", "property": "electric field gradients and quadrupole couplings", "method": {"name": "r²SCAN+rVV10", "program": "dft", "known_error": "In our tests on 74 crystals, none a known magnet or with a U, 83 quadrupole couplings lay typically 10% from the measured ones, but small ones can be far off, and in four salts with nearly degenerate d orbitals Fe's Mössbauer splittings were mostly 1.6 to 3 times too large."}, "notes": ["The gradients are for atoms at rest. Vzz is the tensor's principal value of largest size. A coupling is the size of eQVzz/h, for the isotope's tabulated quadrupole moment Q (Stone, IAEA, INDC(NDS)-0833, 2021). A site's number counts its element's sites in the structure's order.", "Spin–orbit coupling is left out, which can move the gradients at and beside U. In our tests it moved some heavy elements' by next to nothing, and Bi's in Bi₂Se₃ by over half.", "The gradients are those of the magnetic state, whose order, uneven filling of the orbitals or slight distortion can give a site a gradient or an asymmetry that the structure's symmetry forbids. Where it makes a site's atoms differ, the largest is given. An NQR line leaves out the hyperfine field of that order, which would split it.", "The remaining notes are on the crystal's structure and ground state.", "r²SCAN+rVV10 can give a metal moments that are too large, or that the real one lacks, and can choose the wrong order."], "structure": {"cell": {"a": 8.011, "b": 13.611, "c": 7.996, "beta": 108.73}, "sites": [["Cs", "2a", 0, 0, 0], ["Cs", "4g", 0, 0.3146, 0], ["Rb", "4h", 0, 0.1631, 0.5], ["U", "2d", 0, 0.5, 0.5], ["S", "4i", 0.3098, 0, 0.7041], ["S", "8j", 0.1964, 0.3665, 0.6918]], "relaxed_in": "r²SCAN+rVV10", "starting_structure": "a calculated one from the Alexandria database"}, "values": {"sites": {"Cs1": {"Vzz_1e21_V_per_m2": -17.7, "asymmetry": 0.08, "isotope": "133Cs", "quadrupole_coupling_size_MHz": 1.47, "highest_NQR_line_MHz": 0.314}, "Cs2": {"Vzz_1e21_V_per_m2": -9.0, "asymmetry": 0.49, "isotope": "133Cs", "quadrupole_coupling_size_MHz": 0.747, "highest_NQR_line_MHz": 0.156}, "Rb": {"Vzz_1e21_V_per_m2": 5.43, "asymmetry": 0.32, "Vzz_axis": "at 63° to its shortest bond (to S)", "isotope": "87Rb", "quadrupole_coupling_size_MHz": 17.5, "highest_NQR_line_MHz": 8.91}, "U": {"Vzz_1e21_V_per_m2": null}, "S1": {"Vzz_1e21_V_per_m2": 2.5, "asymmetry": 0.12, "isotope": "33S", "quadrupole_coupling_size_MHz": 4.2, "highest_NQR_line_MHz": 2.1}, "S2": {"Vzz_1e21_V_per_m2": 1.55, "asymmetry": 0.23, "isotope": "33S", "quadrupole_coupling_size_MHz": 2.6, "highest_NQR_line_MHz": 1.31}}}, "ground_state": {"method": "r²SCAN+rVV10", "program": "dft", "energy_above_hull_meV_per_atom": 68, "magnetic_order": "ferromagnetic"}, "notes_on_the_results": {"notes": ["In 10²¹ V/m², Vzz comes out as −1.74 (asymmetry 0.61) at U. That isn't given as a value, since the f shell may be partly filled, and this calculation can't be relied on for which of its orbitals are filled.", "At Cs1, Cs2, S1 and S2, a coarser mesh of k-points may change the gradient by up to a quarter, or by 0.04 × 10²¹ V/m² where it is small.", "The remaining notes are on the crystal's structure and ground state.", "The ground state's Fermi level lies about 0.1 eV below a gap of about 1.2 eV, with 1 hole between them for every 12 atoms."]}, "run_times": {"this_property": ["r²SCAN+rVV10 single point with electric field gradients, 2 runs (12 atoms, spin-polarised): 44 s (240 k-points) and 3.7 min (8×8×8 k-mesh) on 16 vCPUs."]}}